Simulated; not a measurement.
{"series": "Ions by the loss of CO from W(CO)5L (L neutral), in the gas", "what_changes": "the ligand L", "about": "These values are gathered from the members' own records, and the series may have further members that aren't given here. A pair of members is compared in the methods that have both. The methods disagree on it if two put it in opposite orders, each by more than any stated margin, and it's otherwise too close to tell if one is within that margin. Signs are counted likewise. A percentage is null where the mean size is within the margin. Agreement between methods doesn't show that they're right.", "quantities": [{"quantity": "the threshold at 0 K of dissociative ionisation, in eV", "methods_and_checks": ["A threshold is the least energy that an electron has to bring for the parts at rest, with no barrier or resonance calculated, and a negative one means that the step gives out energy. Single points in PySCF, in a triple-zeta basis with diffuse functions (quadruple zeta for CCSD(T)), on ωB97X-D3(BJ) structures, with a shared spin–orbit shift and, unless the value is vertical, zero-point energy. A member may never have been made. Each ion has the lowest form that any start reached. Other isomers weren't searched for, and may lie lower. The check that follows covers only the members that are marked as within it. On 16 measured thresholds of dissociative ionisation (of halomethanes, three hydrides and three carbonyls), ωB97M-V is off by a mean of 0.25 eV (2.1%), which passes the limit of 3% that was set beforehand, as do its trends."], "members": [{"member": "e⁻ + W(C2H4)(CO)5 → W(C2H4)(CO)4⁺ + CO + 2 e⁻ (L = C2H4, ethylene)", "note": "ωB97M-V lies 0.44 eV outside the other functionals' range for this value, so the main value is unsure. In smaller compounds of transition metals where it did so, CCSD(T) usually lay towards the others.", "ωB97M-V": 9.07, "PBE0-D3(BJ)": 9.52, "r²SCAN-D4": 9.69, "B2GP-PLYP-D3(BJ)": 9.6}, {"member": "e⁻ + W(C2Me2)(CO)5 → W(C2Me2)(CO)4⁺ + CO + 2 e⁻ (L = C2Me2, 2-butyne)", "note": "ωB97M-V lies 0.44 eV outside the other functionals' range for this value, so the main value is unsure. In smaller compounds of transition metals where it did so, CCSD(T) usually lay towards the others.", "ωB97M-V": 7.84, "PBE0-D3(BJ)": 8.28, "r²SCAN-D4": 8.46, "B2GP-PLYP-D3(BJ)": 8.35}, {"member": "e⁻ + W(CO)5(N2) → W(CO)4(N2)⁺ + CO + 2 e⁻ (L = N2, dinitrogen)", "note": "ωB97M-V lies 0.63 eV outside the other functionals' range for this value, so the main value is unsure. In smaller compounds of transition metals where it did so, CCSD(T) usually lay towards the others.", "ωB97M-V": 9.53, "PBE0-D3(BJ)": 10.16, "r²SCAN-D4": 10.38, "B2GP-PLYP-D3(BJ)": 10.22}, {"member": "e⁻ + W(CO)5(CNMe) → W(CO)4(CNMe)⁺ + CO + 2 e⁻ (L = CNMe, methyl isocyanide)", "note": "ωB97M-V lies 0.59 eV outside the other functionals' range for this value, so the main value is unsure. In smaller compounds of transition metals where it did so, CCSD(T) usually lay towards the others.", "ωB97M-V": 8.92, "PBE0-D3(BJ)": 9.5, "r²SCAN-D4": 9.67, "B2GP-PLYP-D3(BJ)": 9.55}, {"member": "e⁻ + W(CO)5(PH3) → W(CO)4(PH3)⁺ + CO + 2 e⁻ (L = PH3, phosphine)", "note": "ωB97M-V lies 0.54 eV outside the other functionals' range for this value, so the main value is unsure. In smaller compounds of transition metals where it did so, CCSD(T) usually lay towards the others.", "ωB97M-V": 9.26, "PBE0-D3(BJ)": 9.81, "r²SCAN-D4": 9.97, "B2GP-PLYP-D3(BJ)": 9.88}, {"member": "e⁻ + W(CO)5(PMe3) → W(CO)4(PMe3)⁺ + CO + 2 e⁻ (L = PMe3, trimethylphosphine)", "note": "ωB97M-V lies 0.50 eV outside the other functionals' range for this value, so the main value is unsure. In smaller compounds of transition metals where it did so, CCSD(T) usually lay towards the others.", "ωB97M-V": 8.9, "PBE0-D3(BJ)": 9.4, "r²SCAN-D4": 9.56, "B2GP-PLYP-D3(BJ)": 9.51}, {"member": "e⁻ + W(CO)5(NH3) → W(CO)4(NH3)⁺ + CO + 2 e⁻ (L = NH3, ammine)", "note": "ωB97M-V lies 0.56 eV outside the other functionals' range for this value, so the main value is unsure. In smaller compounds of transition metals where it did so, CCSD(T) usually lay towards the others.", "ωB97M-V": 8.76, "PBE0-D3(BJ)": 9.32, "r²SCAN-D4": 9.51, "B2GP-PLYP-D3(BJ)": 9.4}, {"member": "e⁻ + W(CO)5(NMe3) → W(CO)4(NMe3)⁺ (rearranged) + CO + 2 e⁻ (L = NMe3, trimethylamine)", "note": "W(CO)4(NMe3)⁺ has 1 new W–H contact at a bonding distance (2.14 Å). So this value isn't comparable with an intact ion's. ωB97M-V lies 0.50 eV outside the other functionals' range for this value, so the main value is unsure. In smaller compounds of transition metals where it did so, CCSD(T) usually lay towards the others.", "ωB97M-V": 8.44, "PBE0-D3(BJ)": 8.94, "r²SCAN-D4": 9.13, "B2GP-PLYP-D3(BJ)": 9.04}, {"member": "e⁻ + W(CO)5(py) → W(CO)4(py)⁺ + CO + 2 e⁻ (L = py, pyridine)", "note": "ωB97M-V lies 0.52 eV outside the other functionals' range for this value, so the main value is unsure. In smaller compounds of transition metals where it did so, CCSD(T) usually lay towards the others.", "ωB97M-V": 8.45, "PBE0-D3(BJ)": 8.97, "r²SCAN-D4": 9.15, "B2GP-PLYP-D3(BJ)": 9.06}, {"member": "e⁻ + W(CO)5(NCMe) → W(CO)4(NCMe)⁺ + CO + 2 e⁻ (L = NCMe, acetonitrile)", "note": "ωB97M-V lies 0.57 eV outside the other functionals' range for this value, so the main value is unsure. In smaller compounds of transition metals where it did so, CCSD(T) usually lay towards the others.", "ωB97M-V": 8.54, "PBE0-D3(BJ)": 9.11, "r²SCAN-D4": 9.3, "B2GP-PLYP-D3(BJ)": 9.21}, {"member": "e⁻ + W(CO)5(OH2) → W(CO)4(OH2)⁺ + CO + 2 e⁻ (L = OH2, aqua)", "note": "ωB97M-V lies 0.56 eV outside the other functionals' range for this value, so the main value is unsure. In smaller compounds of transition metals where it did so, CCSD(T) usually lay towards the others.", "ωB97M-V": 8.7, "PBE0-D3(BJ)": 9.26, "r²SCAN-D4": 9.46, "B2GP-PLYP-D3(BJ)": 9.33}, {"member": "e⁻ + W(CO)5(thf) → W(CO)4(thf)⁺ + CO + 2 e⁻ (L = thf, tetrahydrofuran)", "note": "ωB97M-V lies 0.54 eV outside the other functionals' range for this value, so the main value is unsure. In smaller compounds of transition metals where it did so, CCSD(T) usually lay towards the others.", "ωB97M-V": 8.33, "PBE0-D3(BJ)": 8.87, "r²SCAN-D4": 9.02, "B2GP-PLYP-D3(BJ)": 8.92}, {"member": "e⁻ + W(CO)5(SMe2) → W(CO)4(SMe2)⁺ + CO + 2 e⁻ (L = SMe2, dimethyl sulfide)", "note": "ωB97M-V lies 0.47 eV outside the other functionals' range for this value, so the main value is unsure. In smaller compounds of transition metals where it did so, CCSD(T) usually lay towards the others.", "ωB97M-V": 8.67, "PBE0-D3(BJ)": 9.15, "r²SCAN-D4": 9.27, "B2GP-PLYP-D3(BJ)": 9.26}], "agreement": {"margin": 0.05, "all methods": {"on_each_member's_sign": {"agree": 13, "disagree": 0}, "on_each_pair's_order": {"agree": 71, "disagree": 0, "too_close_to_tell": 7}}, "PBE0-D3(BJ) against ωB97M-V": {"on_each_member's_sign": {"agree": 13, "disagree": 0}, "on_each_pair's_order": {"agree": 73, "disagree": 0, "too_close_to_tell": 5}, "mean_difference": 0.529, "mean_absolute_difference_as_percent_of_the_mean_size": 6.1, "mean_absolute_difference_in_changes_between_members_as_percent_of_their_mean_size": 12.7}, "r²SCAN-D4 against ωB97M-V": {"on_each_member's_sign": {"agree": 13, "disagree": 0}, "on_each_pair's_order": {"agree": 71, "disagree": 0, "too_close_to_tell": 7}, "mean_difference": 0.705, "mean_absolute_difference_as_percent_of_the_mean_size": 8.1, "mean_absolute_difference_in_changes_between_members_as_percent_of_their_mean_size": 16.2}, "B2GP-PLYP-D3(BJ) against ωB97M-V": {"on_each_member's_sign": {"agree": 13, "disagree": 0}, "on_each_pair's_order": {"agree": 73, "disagree": 0, "too_close_to_tell": 5}, "mean_difference": 0.609, "mean_absolute_difference_as_percent_of_the_mean_size": 7.0, "mean_absolute_difference_in_changes_between_members_as_percent_of_their_mean_size": 11.1}}}, {"quantity": "the threshold at 0 K of dissociative attachment, with the electron on what remains, in eV", "methods_and_checks": ["A threshold is the least energy that an electron has to bring for the parts at rest, with no barrier or resonance calculated, and a negative one means that the step gives out energy. Single points in PySCF, in a triple-zeta basis with diffuse functions (quadruple zeta for CCSD(T)), on ωB97X-D3(BJ) structures, with a shared spin–orbit shift and, unless the value is vertical, zero-point energy. A member may never have been made. Each ion has the lowest form that any start reached. Other isomers weren't searched for, and may lie lower. Thresholds of attachment aren't checked against measurements."], "members": [{"member": "e⁻ + W(C2H4)(CO)5 → W(C2H4)(CO)4⁻ + CO (L = C2H4, ethylene)", "ωB97M-V": -0.07, "PBE0-D3(BJ)": -0.08, "r²SCAN-D4": -0.14, "B2GP-PLYP-D3(BJ)": -0.02}, {"member": "e⁻ + W(C2Me2)(CO)5 → W(C2Me2)(CO)4⁻ + CO (L = C2Me2, 2-butyne)", "ωB97M-V": -0.17, "PBE0-D3(BJ)": -0.16, "r²SCAN-D4": -0.17, "B2GP-PLYP-D3(BJ)": 0.06}, {"member": "e⁻ + W(CO)5(N2) → W(CO)4(N2)⁻ + CO (L = N2, dinitrogen)", "ωB97M-V": -0.04, "PBE0-D3(BJ)": -0.11, "r²SCAN-D4": -0.24, "B2GP-PLYP-D3(BJ)": 0.01}, {"member": "e⁻ + W(CO)5(CNMe) → W(CO)4(CNMe)⁻ + CO (L = CNMe, methyl isocyanide)", "ωB97M-V": 0.29, "PBE0-D3(BJ)": 0.27, "r²SCAN-D4": 0.13, "B2GP-PLYP-D3(BJ)": 0.37}, {"member": "e⁻ + W(CO)5(PH3) → W(CO)4(PH3)⁻ + CO (L = PH3, phosphine)", "ωB97M-V": 0.22, "PBE0-D3(BJ)": 0.26, "r²SCAN-D4": 0.15, "B2GP-PLYP-D3(BJ)": 0.35}, {"member": "e⁻ + W(CO)5(PMe3) → W(CO)4(PMe3)⁻ + CO (L = PMe3, trimethylphosphine)", "ωB97M-V": 0.42, "PBE0-D3(BJ)": 0.47, "r²SCAN-D4": 0.38, "B2GP-PLYP-D3(BJ)": 0.54}, {"member": "e⁻ + W(CO)5(NH3) → W(CO)4(NH3)⁻ + CO (L = NH3, ammine)", "ωB97M-V": 0.54, "PBE0-D3(BJ)": 0.59, "r²SCAN-D4": 0.52, "B2GP-PLYP-D3(BJ)": 0.65}, {"member": "e⁻ + W(CO)5(NMe3) → W(CO)4(NMe3)⁻ + CO (L = NMe3, trimethylamine)", "ωB97M-V": 0.5, "PBE0-D3(BJ)": 0.53, "r²SCAN-D4": 0.45, "B2GP-PLYP-D3(BJ)": 0.62}, {"member": "e⁻ + W(CO)5(py) → W(CO)4(py)⁻ + CO (L = py, pyridine)", "ωB97M-V": 0.2, "PBE0-D3(BJ)": 0.21, "r²SCAN-D4": 0.14, "B2GP-PLYP-D3(BJ)": 0.4}, {"member": "e⁻ + W(CO)5(NCMe) → W(CO)4(NCMe)⁻ (rearranged) + CO (L = NCMe, acetonitrile)", "note": "W(CO)4(NCMe)⁻ has 1 stretched or broken W–N bond (3.37 Å), 1 stretched or broken C–C bond (3.30 Å) and 1 new W–C contact at a bonding distance (2.28 Å). So this value isn't comparable with an intact ion's. That form came from a start with a ligand already split, which anions with most other ligands didn't have. ωB97M-V lies 0.48 eV outside the other functionals' range for this value, so the main value is unsure. In smaller compounds of transition metals where it did so, CCSD(T) usually lay towards the others.", "ωB97M-V": -0.46, "PBE0-D3(BJ)": 0.06, "r²SCAN-D4": 0.05, "B2GP-PLYP-D3(BJ)": 0.02}, {"member": "e⁻ + W(CO)5(OH2) → W(CO)4(OH2)⁻ + CO (L = OH2, aqua)", "ωB97M-V": 0.38, "PBE0-D3(BJ)": 0.41, "r²SCAN-D4": 0.35, "B2GP-PLYP-D3(BJ)": 0.51}, {"member": "e⁻ + W(CO)5(thf) → W(CO)4(thf)⁻ + CO (L = thf, tetrahydrofuran)", "ωB97M-V": 0.55, "PBE0-D3(BJ)": 0.61, "r²SCAN-D4": 0.53, "B2GP-PLYP-D3(BJ)": 0.67}, {"member": "e⁻ + W(CO)5(SMe2) → W(CO)4(SMe2)⁻ (rearranged) + CO (L = SMe2, dimethyl sulfide)", "note": "W(CO)4(SMe2)⁻ has 1 stretched or broken C–S bond (3.53 Å) and 1 new W–C contact at a bonding distance (2.30 Å). So this value isn't comparable with an intact ion's. That form came from a start with a ligand already split, which anions with most other ligands didn't have.", "ωB97M-V": -0.46, "PBE0-D3(BJ)": -0.16, "r²SCAN-D4": -0.27, "B2GP-PLYP-D3(BJ)": -0.14}], "agreement": {"margin": 0.05, "all methods": {"on_each_member's_sign": {"agree": 9, "disagree": 2, "too_close_to_tell": 2}, "on_each_pair's_order": {"agree": 62, "disagree": 5, "too_close_to_tell": 11}}, "PBE0-D3(BJ) against ωB97M-V": {"on_each_member's_sign": {"agree": 11, "disagree": 1, "too_close_to_tell": 1}, "on_each_pair's_order": {"agree": 64, "disagree": 3, "too_close_to_tell": 11}, "mean_difference": 0.0769, "mean_absolute_difference_as_percent_of_the_mean_size": 27.9, "mean_absolute_difference_in_changes_between_members_as_percent_of_their_mean_size": 34.9}, "r²SCAN-D4 against ωB97M-V": {"on_each_member's_sign": {"agree": 11, "disagree": 0, "too_close_to_tell": 2}, "on_each_pair's_order": {"agree": 63, "disagree": 4, "too_close_to_tell": 11}, "mean_difference": -0.00154, "mean_absolute_difference_as_percent_of_the_mean_size": 33.0, "mean_absolute_difference_in_changes_between_members_as_percent_of_their_mean_size": 40.5}, "B2GP-PLYP-D3(BJ) against ωB97M-V": {"on_each_member's_sign": {"agree": 9, "disagree": 1, "too_close_to_tell": 3}, "on_each_pair's_order": {"agree": 64, "disagree": 1, "too_close_to_tell": 13}, "mean_difference": 0.165, "mean_absolute_difference_as_percent_of_the_mean_size": 49.8, "mean_absolute_difference_in_changes_between_members_as_percent_of_their_mean_size": 29.9}}}]}